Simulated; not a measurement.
{"formula": "Nd(NH2SO3)3·2H2O", "space_group": "P-1", "property": "refractive index and optical absorption", "method": {"name": "r²SCAN+rVV10 by independent particles, moved to HSE06's gap, without excitons, local fields, phonons or spin–orbit coupling", "program": "our DFT code", "known_error": "We have no test with 4f electrons held in the core, and in our tests on 54 other crystals with direct gaps over 1.2 eV, it missed the refractive index measured below the gap by 3% on average."}, "notes": ["Local fields would lower the index and the absorption most for light polarised perpendicular to its layers. In our tests on four layered semiconductors, that index less the one within the layers was 0.2 to 0.6 too high, so a large birefringence may be half the real one, and a small one many times too small or of the wrong sign. The 4f electrons of Nd are held in the core, so every transition from or to them is missing, and the real crystal can absorb light below these onsets.", "The onsets share the error of HSE06's gap. In our tests on 19 crystals other than halides to which it gave over 6 eV, HSE06 missed the measured gap, mostly an edge of absorption, by 0.65 eV on average, and was usually too narrow.", "The remaining notes are on the crystal's structure and ground state.", "Nd is calculated as trivalent, with its 4f electrons held in the core, so their moment and levels are left out. Its PAW file is pslibrary's, regenerated with an added f projector that was set by agreement with VASP.", "The gap in r²SCAN+rVV10 is usually too narrow, but the 4f levels that are left out, above all Pr's and Tb's, can really lie inside a wide gap, and make the real one narrower still."], "structure": {"cell": {"a": 7.772, "b": 8.958, "c": 9.172, "alpha": 118, "beta": 94.42, "gamma": 92.16}, "sites": [["Nd", "2i", 0.2227, 0.3763, 0.2147], ["N", "2i", 0.2183, 0.9113, 0.2529], ["N", "2i", 0.2344, 0.3275, 0.6945], ["N", "2i", 0.3211, 0.8669, 0.736], ["H", "2i", 0.1232, 0.9742, 0.3239], ["H", "2i", 0.1341, 0.2396, 0.6236], ["H", "2i", 0.193, 0.4462, 0.7517], ["H", "2i", 0.2823, 0.019, 0.1362], ["H", "2i", 0.3054, 0.0197, 0.964], ["H", "2i", 0.3185, 0.8987, 0.3245], ["H", "2i", 0.3309, 0.3226, 0.8777], ["H", "2i", 0.3871, 0.7847, 0.7624], ["H", "2i", 0.3946, 0.9032, 0.6686], ["H", "2i", 0.5098, 0.3454, 0.9878], ["S", "2i", 0.1364, 0.768, 0.6215], ["S", "2i", 0.1379, 0.7236, 0.1049], ["S", "2i", 0.3944, 0.3223, 0.5847], ["O", "2i", 0.0299, 0.2431, 0.9519], ["O", "2i", 0.0356, 0.7433, 0.738], ["O", "2i", 0.0665, 0.8824, 0.5654], ["O", "2i", 0.1177, 0.6075, 0.1757], ["O", "2i", 0.1709, 0.6039, 0.4859], ["O", "2i", 0.2608, 0.6694, 0.9817], ["O", "2i", 0.3119, 0.0906, 0.0849], ["O", "2i", 0.3226, 0.2866, 0.4183], ["O", "2i", 0.3842, 0.3407, 0.9864], ["O", "2i", 0.4975, 0.1881, 0.5778], ["O", "2i", 0.4833, 0.4931, 0.6796]], "relaxed_in": "r²SCAN+rVV10", "starting_structure": "a calculated one from the Materials Project"}, "values": {"refractive_index_at_long_wavelengths": 1.6, "electronic_permittivity": 2.57, "refractive_index_at_589_nm": 1.62, "refractive_index_at_589_nm_by_polarisation": {"at 31° from a": 1.6, "at 50° from b": 1.62, "at 17° from c": 1.63}, "birefringence_at_long_wavelengths": 0.026, "birefringence_at_589_nm": 0.027, "abbe_number": 76, "onset_of_direct_absorption_at_1_per_μm_eV": 7.57, "onset_above_band_gap_eV": 0.11, "onset_of_direct_absorption_at_10_per_μm_eV": 7.84, "direct_absorption_at_589_nm_per_μm": 0, "efficiency_of_an_ideal_solar_cell_0.5_μm_thick_by_direct_absorption_percent": 0.0}, "ground_state": {"method": "r²SCAN+rVV10", "program": "our DFT code", "energy_above_hull_meV_per_atom": 87, "magnetic_order_without_4f_moments": "none"}, "notes_on_the_results": {"notes": ["Every transition is moved up by 1.27 eV, which makes the least direct gap 7.53 eV, as in HSE06. The band gap in HSE06 is 7.47 eV, and without phonons nothing is absorbed between the two.", "The transition across r²SCAN+rVV10's least direct gap, at Γ, is weak: its Kane energy 2|p|²/m is 0.20 eV, as a mean over polarisations. The first transition at that point whose mean Kane energy is 1 eV or more lies 1.36 eV higher.", "Some polarisation reaches 1 per μm at 7.55 eV, and at 7.68 eV all of them do, a spread of 0.13 eV. The first polarisation lies at 29° from c and the last at 46° from a, 79° apart.", "Up to 15 eV, the mean ε₂, smoothed by 0.1 eV, has peaks of 0.47 at 7.9 eV and 3.7 at 11.4 eV."]}, "run_times": {"this_property": ["Our DFT code, HSE06 single point with band energies (56 atoms, 12 k-points, bands at 7 k-points): 8.1 min on 16 vCPUs (AMD EPYC).", "Our DFT code, r²SCAN+rVV10 single point with independent-particle optics (56 atoms, 36 k-points, 274 bands, k·p interpolation between the k-points): 81 s on 16 vCPUs (AMD EPYC).", "Our DFT code, r²SCAN+rVV10 single point with independent-particle optics (56 atoms, 36 k-points, 1 k-point for the optics, 108 empty bands): 45 s on 16 vCPUs (AMD EPYC).", "Together these used 2.7 vCPU-hours."]}}